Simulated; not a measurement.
{"formula": "Ta3V8W", "space_group": "P3m1", "property": "optical response and colour of a metal", "method": {"name": "r²SCAN", "program": "dft", "known_error": "In our tests on 21 metals, its reflectance near 633 nm missed the measured one by 4 percentage points in the median, but by 19 to 28 in copper, TiN and AuAl₂, and in an earlier test by 38 in VN."}, "notes": ["The spectrum is that of independent particles, without local fields or spin–orbit coupling. The free electrons' damping isn't calculated, but taken as 0.1 eV. The transitions between bands are smeared by 0.1 eV, and their lifetimes, which would smooth peaks and dips, are left out.", "A reflectance is a flat surface's at normal incidence, and the colour is that of its mirror reflection in daylight. They and ε are means over polarisations. The film is free-standing and has that mean ε, and the sunlight is AM1.5G. The sphere is far smaller than the wavelength, and a value for a range is a mean over photon energy.", "The lowest plasmon is taken as the first energy at which ε₁ rises through zero with an ε₂ under 2, or under 5 if that zero is sharp. The strongest peak of energy loss can lie far higher. Over 8 eV ε₁ often grazes zero, so the plasmon can be many eV wide, and another zero could have counted. Its energy hasn't been tested against measurement."], "structure": {"cell": {"a": 5.032, "c": 8.043}, "sites": [["Ta", "1a", 0, 0, 0], ["Ta", "1a", 0, 0, 0.3782], ["Ta", "1b", "1/3", "2/3", 0.5037], ["V", "1c", "2/3", "1/3", 0.4401], ["V", "1c", "2/3", "1/3", 0.9393], ["V", "3d", 0.4972, 0.5028, 0.187], ["V", "3d", 0.8358, 0.1642, 0.692], ["W", "1b", "1/3", "2/3", 0.8787]], "relaxed_in": "r²SCAN", "starting_structure": "a calculated one from the Alexandria database"}, "values": {"unscreened_plasma_energy_of_free_electrons_eV": 2.92, "least_unscreened_plasma_energy_over_polarisations_eV": 2.04, "polarisation_of_plasmon_and_onset": "across c", "lowest_plasmon_eV": 20.88, "interband_onset_eV": null, "reflectance_percent": {"450 nm": 63, "550 nm": 63, "633 nm": 61, "650 nm": 61}, "permittivity_at_633_nm": {"ε1": 7.2, "ε2": 39}, "interband_ε2": {"0.5 eV": 57, "0.75 eV": 49, "1 eV": 47, "1.25 eV": 44, "1.5 eV": 41, "2 eV": 38, "3 eV": 20, "5 eV": 18}, "colour_CIELAB": {"L*": 83, "a*": -1, "b*": 0, "C*": 1}, "sunlight_absorbed_by_an_opaque_piece_percent": 38, "daylight_through_a_10_nm_film_percent": 11, "width_of_hyperbolic_range_eV": 0.0, "absorption_of_a_small_sphere_in_water_um2_per_um3": {"400 to 700 nm": 9.1, "700 to 1350 nm": 2.9}, "mean_interband_ε2_from_800_to_2500_nm": 47}, "ground_state": {"method": "r²SCAN", "program": "dft", "energy_above_hull_meV_per_atom": 7, "magnetic_order": "none"}, "notes_on_the_results": {"notes": ["The free electrons' plasma energy is 2.92 eV (3.3 across c and 2.0 along c). The plasmon is given for light polarised across c, where the crystal conducts best. That polarisation's ε₁ first rises through zero at 0.52 eV, but with an ε₂ of 56 that is too damped to count as a plasmon. The lowest zero that is sharp, or has little loss, is the plasmon at 20.88 eV.", "Up to 8 eV, the mean ε₂ of the transitions between bands has a local peak of 19 at 4.7 eV. For light polarised across c, the ε₂ of the transitions between bands is already over 1 at 0.3 eV, the lowest energy that is looked at, so no onset is given. A clear window, in which it stays under 1 just above the plasmon, is looked for only where the plasmon lies under 5 eV.", "The absorption of a small sphere of it in water has no strong, clear peak between 0.5 and 5 eV, but rises to 29 μm² per μm³ by 5 eV. The sphere's plasmon needs ε₁ near −3.5 and a small ε₂.", "From 0.3 eV, the lowest energy that is looked at, to 0.51 eV, ε₁ is negative for one polarisation and positive for another, and that is the widest of several such stretches. But to count as hyperbolic it has to be larger in size than ε₂ in both, and no such range is 0.05 eV wide. Within that stretch it comes nearest at 0.30 eV, where ε is −52 + 115i across c and 38 + 76i along c."]}, "run_times": {"this_property": ["r²SCAN single point with independent-particle optics (12 atoms, 450 k-points, 196 bands, k·p interpolation between the k-points): 3.4 min on 4 vCPUs (AMD EPYC)."]}}